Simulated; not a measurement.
{"property": "adsorption energy beyond DFT", "adsorbate": "AlCl3", "adsorbate_name": "aluminium trichloride", "adsorbate_formula": "AlCl3", "surface": "bare MgO(100)", "series": ["Adsorption of the methylaluminium chlorides on bare MgO(100), changing the number of Cl", "Adsorption of compounds of Al on bare MgO(100), changing the ligands", "Adsorption of AlCl3 on bare oxides, changing the oxide"], "definition": "The energy of the slab with one adsorbate, less those of the relaxed clean slab and the free adsorbate, so that a negative one means binding. It has no zero-point, thermal or spin–orbit term.", "slab": "The slab was cut from the bulk crystal, with 3 planes, of which the lowest is held. Its back is bare and relaxed. Its cell has 48 Mg and 48 O, and one adsorbate on one side, which is 0.71 per nm².", "structures": "A value beyond DFT is from single points on r²SCAN+rVV10's lattice and structures, and not at its own minimum. The structure with the adsorbate is the lowest found in which it stays whole, from poses that learned potentials proposed. Its Al is bonded to 1 O of the surface; 2 of its Cl are each bonded to 1 Mg of the surface.", "methods": {"RPA": "Exact exchange and the RPA's correlation on PBEsol's orbitals, with PAW, cutoffs of 570 eV for the orbitals and 200 eV for the response, and the DFT code's own corrections for that cutoff and for the mesh. It takes the whole slab, without spin, in a cell 18 Å high, with the Γ point, and the free adsorbate in a box. rSE adds renormalised single excitations.", "the functionals": "Plane-wave PAW DFT, with a dipole correction and Gaussian smearing of 0.01 eV, extrapolated to none. r²SCAN+rVV10 relaxed the slabs at a cutoff of 570 eV with the Γ point. rev-vdW-DF2, RPBE-D3, HSE06-D3 and ωB97M-V are self-consistent single points on those structures, at 510 eV (570 for ωB97M-V). D3 is the dftd3 library's, with zero damping for RPBE and Becke–Johnson damping for HSE06. The free adsorbate is in a box, at Γ. The DFT code's cutoffs are the middle of a smooth edge, and its single points have its search for lower electronic states. The slab's runs have no spin, and that with the adsorbate was tested for a magnetic state."}, "known_errors": {"beyond DFT": "This sort of face and adsorbate is unchecked against measurements. Against 25 measured energies of small molecules on bare MgO, TiO₂ and ZnO, RPA+rSE erred by 0.15 eV (24%) on average, nearly all by binding too strongly, which met our marks; RPA erred by 0.09 eV (15%) on average, which met our marks; r²SCAN+rVV10 erred by 0.12 eV (20%) in the same cases. In 76 adsorptions on covalent faces, mostly weak ones (with a median of 0.4 eV), correcting a cluster to CCSD(T) moved RPA+rSE by 0.03 eV (6%) on average, and the RPA alone lay 0.09 eV (17%) from the result. In tests of convergence alone, a finer mesh or a higher response cutoff moved the RPA by 0.01 eV (1%) on average.", "the functionals": "Against 25 measured energies of small molecules on bare MgO, TiO₂ and ZnO, r²SCAN+rVV10 passed our check. It missed them by 0.12 eV on average (20% of their mean), always binding too strongly, and changes between like cases by 0.08 eV (23%). The other methods' errors in the energies were 9% in rev-vdW-DF2, 17% in RPBE-D3, 24% in HSE06-D3 and 19% in ωB97M-V. None of those adsorbates had Al or Cl, so this case counts as unchecked. In 76 adsorptions of molecules on silicon and, less often, its oxide and nitride, mostly weak ones, the mean differences from our values corrected to CCSD(T) were 8% (0.05 eV) for r²SCAN+rVV10, 10% for rev-vdW-DF2, 12% for ωB97M-V, 15% for RPBE-D3 and 17% for HSE06-D3. In 70 random cases, two searches that were at least as thorough as this one differed by over 0.05 eV in five (by up to 1.2 eV, or about 50%), and in a sixth only one of them found a minimum with the molecule whole. So a lower structure is missed in a few per cent or more. In 25 cases, 1.3 to 2 times the area moved the energy by 0.02 eV on average (1%), and 0.19 at most. In 27 cases on nine crystalline faces, a slab half as thick again moved it by 0.01 eV on average (1%) and 0.08 at most, but on rutile TiO₂(110) the thickness moved it by up to 0.3 eV (12%)."}, "notes": ["The energies count from a single molecule, but its vapour can be largely dimers or larger clusters, from which it would bind less strongly."], "adsorption_energy_eV": {"RPA+rSE": -2.72, "RPA": -2.58, "r²SCAN+rVV10": -2.9, "rev-vdW-DF2": -2.54, "RPBE-D3": -2.73, "HSE06-D3": -3.26, "ωB97M-V": -2.92}, "agreement": "All the methods agree on the sign.", "parts_of_RPA+rSE_eV": {"without_correlation": -1.94, "RPA_correlation": -0.64, "single_excitations": -0.14}, "structure": {"about": "In Å, from the slab's nearest atom, with z along the outward normal.", "cell_ang": [[11.866, 0.0, 0.0], [0.0, 11.866, 0.0], [0.0, 0.0, 25.0]], "adsorbate": ["Al -0.20 0.00 1.77", "Cl -1.38 1.73 2.27", "Cl -1.38 -1.73 2.27", "Cl 1.73 0.00 2.65"], "nearest_atoms_of_the_slab": ["O 0.00 0.00 0.00", "Mg -1.57 1.57 -0.39", "Mg -1.57 -1.57 -0.39", "Mg 1.55 1.54 -0.44", "Mg 1.55 -1.54 -0.44", "O 0.01 2.96 -0.47", "O 0.01 -2.96 -0.47", "O 2.96 0.00 -0.48", "O -3.00 2.99 -0.47", "O -3.00 -3.00 -0.47", "O -2.97 0.00 -0.45", "Mg -1.49 4.46 -0.47", "Mg -1.49 -4.46 -0.47"]}, "run_times": ["the RPA on PBEsol's orbitals, in the DFT code, 2 runs (96 to 100 atoms): 47 to 49 s each on one H200.", "the RPA on PBEsol's orbitals, for the free adsorbate, in the DFT code (4 atoms): 21 s on one H100."]}